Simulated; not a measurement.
{"formula": "LuAl2", "space_group": "Fd-3m", "property": "relaxed structure and ground state", "method": {"name": "SCAN", "program": "VASP 6.6.1", "in_general": "The crystal is relaxed with density functional theory in VASP, a plane-wave PAW code, using SCAN, a meta-GGA functional, with spin. DFT starts from a learned potential's guess (PET-MAD or PET-OMat) where that lies near the starting structure, and from the starting structure too where the guess goes far. A few collinear magnetic orders are tried wherever a moment survives, and the relaxation keeps the starting symmetry unless such an order lowers it. All this is at 0 K, for perfectly ordered crystals, without zero-point energy, spin–orbit coupling, a Hubbard U or long-range dispersion forces. VASP gives the energies, forces and stresses, and our own optimiser moves the atoms and the cell, with the stress corrected for the finite cutoff."}, "structure": {"origin_choice": 2, "cell": {"a": 7.683}, "sites": [["Lu", "8a", 0.125, 0.125, 0.125], ["Al", "16d", 0.5, 0.5, 0.5]], "relaxed_in": "SCAN", "starting_structure": "a calculated one from the Materials Project", "before_relaxation": {"space_group": "Fd-3m", "origin_choice": 2, "cell": {"a": 7.712}, "sites": [["Lu", "8a", 0.125, 0.125, 0.125], ["Al", "16d", 0.5, 0.5, 0.5]]}}, "values": {"volume_Å3_per_atom": 18.9, "density_g_per_cm3": 6.7, "formation_energy_eV_per_atom": -0.512, "band_gap_eV": 0.0, "magnetic_order": "none"}, "notes_on_the_results": {"notes": ["Relaxed LuAl₂: space group Fd-3m, 6 atoms in the primitive cell, 18.90 Å³ per atom, 6.70 g/cm³", "Neighbours: Lu has 12 Al at 3.19 Å and 4 Lu at 3.33 Å. Al has 6 Al at 2.72 Å and 6 Lu at 3.19 Å [icosahedron].", "Formation energy: −0.512 eV per atom, from hcp Lu (space group P6_3/mmc, ferromagnetic in SCAN, unlike the real metal) and fcc Al (space group Fm-3m).", "Magnetism: no moments. No lower state came from starting with parallel spins.", "Band gap (SCAN): none, so it is a metal. The density of states at the Fermi level, averaged over about 0.1 eV, is 0.58 per eV per atom."]}, "run_times": {"this_calculation": ["VASP, SCAN single point, 4 runs (6 atoms): from 70 s (6×6×6 k-mesh, light settings) to 2.0 min (6×6×6 k-mesh, spin-polarised, light settings) on 4 vCPUs (Intel Xeon), summing to 6.6 min.", "The learned potential PET-OMat, finite-difference Hessian to precondition DFT's relaxation (6 atoms): 10 s on 4 vCPUs (Intel Xeon).", "VASP, SCAN relaxation (6 atoms, 6×6×6 k-mesh, 3 steps): 5.4 min on 16 vCPUs (AMD EPYC).", "VASP, SCAN single point with band energies (6 atoms, 7×7×7 k-mesh, bands at 45 k-points): 2.8 min on 16 vCPUs (Intel Xeon).", "Together these used 2.6 vCPU-hours."]}}